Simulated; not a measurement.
{"material": "TiN(001) on TiO₂(101) (rutile structure)", "family": "metal films on oxides and halides", "design": {"metal": "TiN(001)", "substrate": "TiO2(101)"}, "interface": "TiN(001) on TiO₂(101) (rutile structure)", "metal_structure": "rock salt", "model": "A clean film on a clean face, at 0 K. It is strained to a common cell with at least six of its atoms to a layer, and never to a smaller one or a multiple of that, even where the two lattices match, so it usually meets the face at many different sites. The work of adhesion is the work to part them, or twice the metal's surface energy if that is less. The contact angle follows from it by the Young–Dupré equation.", "method": "r²SCAN+rVV10 with PAW at 450 eV, in the DFT code. The learned potential PET-MAD searched for the face's reconstruction and the film's placing, and DFT relaxed the lowest that it found, with the ceramic's lower half held and the film's outer layers rigid. There is no dipole correction. Each material's crystal and surface energy, and an insulator's band edges, were calculated once beforehand, and aren't among this design's timed runs.", "check_against_measurements": {"summary": "The work of adhesion was compared with published wetting, mostly read at second hand (Harding 1970, Ogino 1973, Li 1992, Gladkikh 2015, and others). Nearly all is of liquid drops, whose works were divided by 0.78, the median ratio of the liquids' measured tensions to the calculated surface energies. On 46 pairs, changes were 0.73 J/m² off, against 0.84 for predicting none, but changes of substrate alone were no better than predicting none, and Fe, Co and Ni on silica came out about 1 J/m² too low. So the least change is supported only for a change of metal. A single contact angle, fitted to all pairs, does better, at 0.60. Pairs that reacted in the laboratory were left out, though some are allowed here, such as Ti on MgO. The angle was not scored, and the height and the barrier are unchecked. Three pairs that were found later, on Y₂O₃ and BaTiO₃, were missed by 0.4 to 0.6 J/m², and leave those figures nearly as they are. Only 16 of the listed crystals were compared, so the rest are unchecked, as are films of Sb, Bi and compounds.", "properties": {"work of adhesion": {"bar": "missed, with an error in a change of 0.73 J/m² where at most 0.45 was allowed, and 73% of signs right where 80% were needed", "least_change_taken_as_resolved": "0.8 J/m²"}}, "failed": {"a work of adhesion's change between two substrates": "an error in a change of 0.68 J/m², against a bar of 0.45 and 0.60 for predicting no change"}}, "warnings": ["A barrier below about 1 eV may be no barrier at all, since r²SCAN's Fermi level stops near its own conduction edge, which lies up to 0.8 eV below HSE06's.", "There is no Hubbard U, and no spin unless the metal is a magnet, so electrons that pass to the oxide's cations are poorly described.", "The film is perfectly ordered, and none of its elements is let gather at a face. Its contact angle is only formal."], "work_of_adhesion_J_per_m2": 1.14, "work_to_part_J_per_m2": 1.14, "work_to_part_before_sides_relax_J_per_m2": 2.59, "work_to_part_by_PET_MAD_J_per_m2": 0.79, "given_back_as_sides_relax_J_per_m2": {"film": 0.43, "ceramic": 1.02}, "contact_angle_degrees": 111, "metal_surface_energy_J_per_m2": 1.78, "ceramic_surface_energy_mean_of_both_faces_J_per_m2": 1.44, "first_layer_above_highest_ceramic_atom_angstrom": 1.83, "first_layer_to_nearest_ceramic_atom": {"N–O": {"least_angstrom": 2.56, "mean_angstrom": 2.72, "film_atoms": 8, "film_atoms_near_the_least": 8, "near_means_within_angstrom": 0.35}, "N–Ti": {"least_angstrom": 2.88, "mean_angstrom": 3.35, "film_atoms": 8, "film_atoms_near_the_least": 3, "near_means_within_angstrom": 0.35}, "Ti–O": {"least_angstrom": 1.88, "mean_angstrom": 2.38, "film_atoms": 8, "film_atoms_near_the_least": 5, "near_means_within_angstrom": 0.35}, "Ti–Ti": {"least_angstrom": 3.22, "mean_angstrom": 3.43, "film_atoms": 8, "film_atoms_near_the_least": 7, "near_means_within_angstrom": 0.35}}, "in_the_top_angstrom_of_a_cell_of_the_bare_face": "2 O and 2 Ti", "area_angstrom2": 75.0, "film_principal_strains": [0.0686, -0.0176], "angle_as_laid_between_film_shortest_in_plane_bond_and_face_shortest_repeat_degrees": 18.8, "k_mesh": [4, 3, 1], "electron_barrier_with_HSE06_edges_eV": 0.28, "ceramic_HSE06_gap_on_its_mesh_eV": 3.39, "barrier_range_over_the_middle_atoms_eV": 1.06, "barrier_definition": "The bulk's HSE06 conduction edge, lined up on the electrostatic potential at the slab's middle atoms, less the slab's r²SCAN+rVV10 Fermi level. The range is the span of those atoms' line-ups. That span is between single sites of a thin, relaxed slab, and isn't the mean's error. In 173 test designs the innermost atoms alone moved the mean by at most about 0.25 eV.", "bulk_HSE06_and_r2SCAN_edges_seconds_on_16_CPUs": 7, "structure_relaxed_by_PET_MAD": {"cell_angstrom": [[-5.452, 4.583, 0.0], [-5.452, -9.167, 0.0], [0.0, 0.0, 28.479]], "elements": ["O", "O", "O", "O", "O", "O", "Ti", "Ti", "Ti", "Ti", "Ti", "Ti", "O", "O", "O", "O", "O", "O", "O", "O", "O", "O", "O", "O", "Ti", "Ti", "Ti", "Ti", "Ti", "Ti", "O", "O", "O", "O", "O", "O", "O", "O", "O", "O", "O", "O", "Ti", "Ti", "Ti", "Ti", "Ti", "Ti", "O", "O", "O", "O", "O", "O", "O", "O", "O", "O", "O", "O", "Ti", "Ti", "Ti", "Ti", "Ti", "Ti", "O", "O", "O", "O", "O", "O", "Ti", "Ti", "Ti", "Ti", "Ti", "Ti", "Ti", "Ti", "N", "N", "N", "N", "N", "N", "N", "N", "Ti", "Ti", "Ti", "Ti", "Ti", "Ti", "Ti", "Ti", "N", "N", "N", "N", "N", "N", "N", "N", "Ti", "Ti", "Ti", "Ti", "Ti", "Ti", "Ti", "Ti", "N", "N", "N", "N", "N", "N", "N", "N", "Ti", "Ti", "Ti", "Ti", "Ti", "Ti", "Ti", "Ti", "N", "N", "N", "N", "N", "N", "N", "N"], "positions_angstrom": [[-4.374, -5.907, 5.5], [-4.374, 3.26, 5.5], [-4.374, -1.323, 5.5], [-7.1, -0.968, 5.5], [-7.1, -5.552, 5.5], [-1.648, -0.968, 5.5], [-8.551, -4.825, 6.308], [-3.099, -0.242, 6.308], [-3.099, -4.825, 6.308], [-5.825, -2.05, 6.308], [-5.825, -6.633, 6.308], [-5.825, 2.534, 6.308], [-7.477, -3.198, 6.947], [-2.025, 1.386, 6.947], [-2.025, -3.198, 6.947], [-10.203, -3.677, 6.947], [-4.751, 0.906, 6.947], [-4.751, -3.677, 6.947], [-5.959, -1.374, 7.987], [-5.959, -5.957, 7.987], [-5.959, 3.21, 7.987], [-8.685, -0.918, 7.987], [-8.685, -5.501, 7.987], [-3.234, -0.918, 7.987], [-10.287, -4.426, 8.648], [-4.836, 0.157, 8.648], [-4.836, -4.426, 8.648], [-7.561, -2.449, 8.649], [-7.561, -7.032, 8.649], [-2.11, -2.449, 8.649], [-9.074, -3.189, 9.462], [-3.622, 1.395, 9.462], [-3.622, -3.189, 9.462], [-6.348, -3.686, 9.462], [-6.348, -8.27, 9.462], [-6.348, 0.897, 9.462], [-7.584, -1.406, 10.426], [-7.542, -5.976, 10.528], [-2.101, -1.391, 10.47], [-4.846, -5.492, 10.448], [-4.832, 3.707, 10.46], [-4.795, -0.905, 10.458], [-6.316, -4.631, 11.228], [-0.905, -0.123, 11.252], [-6.365, -0.164, 11.179], [-9.114, -2.184, 11.187], [-3.644, 2.42, 11.149], [-3.624, -2.198, 11.161], [-5.203, -7.811, 12.089], [-5.192, 1.339, 11.932], [-5.158, -3.237, 11.97], [-7.898, -3.658, 11.967], [-2.468, 0.982, 12.016], [-2.473, -3.639, 12.007], [-3.706, -5.969, 12.889], [-9.308, -5.879, 12.944], [-3.654, -1.349, 13.149], [-6.438, -0.911, 12.819], [-6.478, -5.446, 13.256], [-1.049, -0.979, 12.947], [-8.182, -4.585, 13.49], [-2.608, 0.262, 13.642], [-2.523, -4.581, 13.543], [-5.232, -6.996, 13.716], [-5.48, 2.067, 13.536], [-4.993, -2.532, 13.701], [-6.251, -2.162, 14.859], [-6.491, -8.144, 14.536], [-6.852, 1.207, 14.57], [-9.091, -3.333, 14.563], [-4.01, 1.269, 14.483], [-4.153, -4.023, 14.525], [-9.845, 6.686, 16.723], [-8.67, 3.898, 16.871], [-7.221, 1.122, 16.642], [-11.422, 2.814, 16.69], [-9.952, -0.022, 16.635], [-8.672, -3.013, 16.602], [-12.692, -1.214, 16.836], [-6.057, 5.13, 16.631], [-7.956, 5.919, 16.769], [-6.614, 3.125, 16.649], [-10.66, 4.743, 16.75], [-9.314, 1.983, 16.731], [-7.982, -0.902, 16.637], [-12.057, 0.71, 16.733], [-10.702, -2.027, 16.582], [-3.802, 4.106, 16.66], [-3.907, 4.23, 18.745], [-7.92, 5.922, 18.823], [-6.552, 3.074, 18.751], [-10.741, 4.794, 18.803], [-9.282, 1.878, 18.793], [-7.987, -0.935, 18.74], [-12.068, 0.801, 18.782], [-10.621, -2.097, 18.735], [-9.982, 6.78, 18.748], [-8.637, 3.916, 18.797], [-7.266, 1.07, 18.732], [-11.378, 2.78, 18.768], [-9.998, -0.078, 18.721], [-8.64, -2.952, 18.706], [-12.711, -1.226, 18.776], [-5.904, 5.082, 18.722], [-9.996, 6.792, 20.866], [-8.633, 3.927, 20.866], [-7.27, 1.063, 20.866], [-11.359, 2.781, 20.866], [-9.996, -0.083, 20.866], [-8.633, -2.948, 20.866], [-12.722, -1.229, 20.866], [-5.907, 5.073, 20.866], [-7.951, 5.932, 20.867], [-6.588, 3.068, 20.867], [-10.677, 4.787, 20.867], [-9.314, 1.922, 20.867], [-7.951, -0.942, 20.867], [-12.04, 0.776, 20.867], [-10.677, -2.088, 20.867], [-3.863, 4.214, 20.867], [-3.863, 4.214, 22.979], [-7.951, 5.932, 22.979], [-6.588, 3.068, 22.979], [-10.677, 4.787, 22.979], [-9.314, 1.922, 22.979], [-7.951, -0.943, 22.979], [-12.04, 0.776, 22.979], [-10.677, -2.088, 22.979], [-9.996, 6.792, 22.979], [-8.633, 3.927, 22.979], [-7.27, 1.063, 22.979], [-11.359, 2.781, 22.979], [-9.996, -0.083, 22.979], [-8.633, -2.948, 22.979], [-12.722, -1.229, 22.979], [-5.907, 5.073, 22.979]]}, "structure_relaxed_by_DFT": {"cell_angstrom": [[-5.452, 4.583, 0.0], [-5.452, -9.167, 0.0], [0.0, 0.0, 28.479]], "elements": ["O", "O", "O", "O", "O", "O", "Ti", "Ti", "Ti", "Ti", "Ti", "Ti", "O", "O", "O", "O", "O", "O", "O", "O", "O", "O", "O", "O", "Ti", "Ti", "Ti", "Ti", "Ti", "Ti", "O", "O", "O", "O", "O", "O", "O", "O", "O", "O", "O", "O", "Ti", "Ti", "Ti", "Ti", "Ti", "Ti", "O", "O", "O", "O", "O", "O", "O", "O", "O", "O", "O", "O", "Ti", "Ti", "Ti", "Ti", "Ti", "Ti", "O", "O", "O", "O", "O", "O", "Ti", "Ti", "Ti", "Ti", "Ti", "Ti", "Ti", "Ti", "N", "N", "N", "N", "N", "N", "N", "N", "Ti", "Ti", "Ti", "Ti", "Ti", "Ti", "Ti", "Ti", "N", "N", "N", "N", "N", "N", "N", "N", "Ti", "Ti", "Ti", "Ti", "Ti", "Ti", "Ti", "Ti", "N", "N", "N", "N", "N", "N", "N", "N", "Ti", "Ti", "Ti", "Ti", "Ti", "Ti", "Ti", "Ti", "N", "N", "N", "N", "N", "N", "N", "N"], "positions_angstrom": [[-4.374, -5.907, 5.5], [-4.374, 3.26, 5.5], [-4.374, -1.323, 5.5], [-7.1, -0.968, 5.5], [-7.1, -5.552, 5.5], [-1.648, -0.968, 5.5], [-8.551, -4.825, 6.308], [-3.099, -0.242, 6.308], [-3.099, -4.825, 6.308], [-5.825, -2.05, 6.308], [-5.825, -6.633, 6.308], [-5.825, 2.534, 6.308], [-7.477, -3.198, 6.947], [-2.025, 1.386, 6.947], [-2.025, -3.198, 6.947], [-10.203, -3.677, 6.947], [-4.751, 0.906, 6.947], [-4.751, -3.677, 6.947], [-5.959, -1.374, 7.987], [-5.959, -5.957, 7.987], [-5.959, 3.21, 7.987], [-8.685, -0.918, 7.987], [-8.685, -5.501, 7.987], [-3.234, -0.918, 7.987], [-10.287, -4.426, 8.648], [-4.836, 0.157, 8.648], [-4.836, -4.426, 8.648], [-7.561, -2.449, 8.649], [-7.561, -7.032, 8.649], [-2.11, -2.449, 8.649], [-9.074, -3.189, 9.462], [-3.622, 1.395, 9.462], [-3.622, -3.189, 9.462], [-6.348, -3.686, 9.462], [-6.348, -8.27, 9.462], [-6.348, 0.897, 9.462], [-7.576, -1.408, 10.4], [-7.526, -5.98, 10.504], [-2.092, -1.385, 10.441], [-4.836, -5.496, 10.419], [-4.82, 3.711, 10.441], [-4.796, -0.908, 10.438], [-6.331, -4.613, 11.18], [-0.9, -0.119, 11.235], [-6.354, -0.165, 11.167], [-9.122, -2.181, 11.173], [-3.643, 2.41, 11.154], [-3.611, -2.207, 11.168], [-5.224, -7.789, 12.074], [-5.191, 1.336, 11.927], [-5.162, -3.246, 11.969], [-7.91, -3.657, 11.95], [-2.474, 0.974, 12.006], [-2.472, -3.647, 11.996], [-3.719, -5.968, 12.892], [-9.306, -5.875, 12.95], [-3.653, -1.36, 13.166], [-6.45, -0.917, 12.816], [-6.496, -5.453, 13.348], [-1.047, -0.987, 12.946], [-8.189, -4.56, 13.49], [-2.589, 0.251, 13.635], [-2.506, -4.601, 13.532], [-5.257, -6.949, 13.699], [-5.464, 2.079, 13.538], [-4.98, -2.561, 13.698], [-6.264, -2.191, 14.835], [-6.488, -8.152, 14.539], [-6.838, 1.202, 14.554], [-9.09, -3.328, 14.56], [-3.986, 1.246, 14.498], [-4.135, -4.04, 14.531], [-9.802, 6.689, 16.662], [-8.728, 3.896, 16.822], [-7.145, 1.113, 16.586], [-11.459, 2.811, 16.646], [-9.903, -0.002, 16.579], [-8.717, -3.025, 16.555], [-12.649, -1.206, 16.79], [-6.136, 5.13, 16.563], [-7.951, 5.921, 16.744], [-6.634, 3.135, 16.618], [-10.685, 4.752, 16.726], [-9.323, 1.99, 16.717], [-7.977, -0.9, 16.621], [-12.054, 0.703, 16.727], [-10.691, -2.041, 16.564], [-3.775, 4.093, 16.637], [-3.914, 4.224, 18.713], [-7.924, 5.928, 18.791], [-6.54, 3.068, 18.711], [-10.775, 4.801, 18.776], [-9.269, 1.873, 18.757], [-7.983, -0.934, 18.715], [-12.086, 0.813, 18.748], [-10.604, -2.095, 18.706], [-9.977, 6.778, 18.697], [-8.649, 3.921, 18.742], [-7.271, 1.074, 18.689], [-11.384, 2.781, 18.721], [-9.994, -0.077, 18.674], [-8.643, -2.955, 18.664], [-12.701, -1.225, 18.725], [-5.914, 5.084, 18.671], [-9.999, 6.792, 20.818], [-8.636, 3.927, 20.818], [-7.273, 1.063, 20.818], [-11.362, 2.782, 20.818], [-9.999, -0.083, 20.818], [-8.636, -2.948, 20.818], [-12.725, -1.229, 20.818], [-5.91, 5.073, 20.818], [-7.955, 5.933, 20.818], [-6.592, 3.068, 20.818], [-10.68, 4.787, 20.818], [-9.318, 1.922, 20.818], [-7.955, -0.942, 20.818], [-12.043, 0.776, 20.818], [-10.68, -2.088, 20.818], [-3.866, 4.214, 20.818], [-3.866, 4.214, 22.931], [-7.955, 5.932, 22.931], [-6.592, 3.068, 22.931], [-10.68, 4.787, 22.931], [-9.318, 1.922, 22.931], [-7.955, -0.942, 22.931], [-12.043, 0.776, 22.931], [-10.68, -2.088, 22.931], [-9.999, 6.792, 22.931], [-8.636, 3.927, 22.931], [-7.273, 1.063, 22.931], [-11.362, 2.782, 22.931], [-9.999, -0.083, 22.931], [-8.636, -2.948, 22.931], [-12.725, -1.229, 22.931], [-5.91, 5.073, 22.931]]}, "notes_on_the_results": {"warnings": ["The ceramic's top, from which the height is taken, is at its highest O, and 0.45 Å above the bare face's. Of the atoms in its outer 1 Å, 6 of 6 O have risen by 0.11 to 0.45 Å and 2 of 6 Ti have risen by 0.12 Å. The rest have kept their heights within 0.1 Å."]}, "run_times": ["search of a film's placings with PET-MAD (136 atoms): 186 s on 16 vCPUs (AMD EPYC).", "r²SCAN+rVV10 relaxation of a slab, 6 runs (64 to 136 atoms): 51 to 759 s each on 16 vCPUs (AMD EPYC, Intel Xeon).", "r²SCAN+rVV10 levels of a slab (136 atoms): 219 s on 16 vCPUs (Intel Xeon)."]}